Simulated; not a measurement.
{"formula": "Hf2ZrFeIr2Al3", "space_group": "Cm", "property": "orbital make-up of the electronic states", "method": {"name": "r²SCAN, with Löwdin's projections of the states", "program": "our DFT code", "known_error": "In our tests on 61 crystals, our DFT code and VASP agreed within 0.05 eV on a centre and 1 point on a share nine times in ten, but another choice of orbitals often changes a share by 10 to 60% of itself, and typically moves a centre by 0.1 eV, or by 0.3 for an early metal's d and 0.7 for a metal's p."}, "notes": ["Our DFT code projects the states on free atoms' orbitals, made orthogonal by Löwdin's method, and our own script averages over energy, so counts and shares are approximate.", "A shell's centre is the mean energy of the middle 80% of its filled states, over all its element's atoms, and its marks are the means around their 10% and 90% points. Its count includes its share of the bonds, so a formally empty shell has one too.", "Energies are from the Fermi level, and states are counted down to −12 eV, or −17 for Hf 5d, Zr 4d and Al 3p. A shell may have gaps between its marks, so its centre is a mean and needn't be a level. Weight in a distant band can pull a mark far out, and the centre too.", "Densities of states are of both spins, and are converged to about 5%, except beside narrow peaks and in dips. Those at the Fermi level are averaged over about 0.1 eV, so beside a steep edge they take in its tail.", "The rest of the states lies in shells that aren't named, such as most elements' outer s, or in no orbital, as between the atoms. Most metals' empty p shells aren't projected on, so their neighbours' counts and shares take in part of that weight.", "These states are calculated without spin–orbit coupling, which would split Hf 5d and Ir 5d.", "The remaining notes are on the crystal's structure and ground state.", "The crystal's structure is within 0.1 Å of space group Imm2.", "r²SCAN puts the magnetic metals Cr, Fe and Co too low in energy beside many of their compounds, so one that has been made can seem unstable, most of all where that element is among its competing phases.", "A non-collinear magnetic order, of which none was calculated, may be lower.", "r²SCAN can give a metal moments that are too large, or that the real one lacks, and can choose the wrong order."], "caution": "The crystal's structure or ground state is in some doubt; see the notes after the results.", "values": {"filled_shells": {"Hf 5d": {"electrons_per_atom": 3.0, "centre_eV": -2.84, "lower_mark_eV": -5.6, "upper_mark_eV": -0.5}, "Zr 4d": {"electrons_per_atom": 3.0, "centre_eV": -2.64, "lower_mark_eV": -5.4, "upper_mark_eV": -0.4}, "Fe 3d": {"electrons_per_atom": 6.9, "centre_eV": -1.93, "lower_mark_eV": -3.4, "upper_mark_eV": -0.5}, "Ir 5d": {"electrons_per_atom": 8.0, "centre_eV": -3.26, "lower_mark_eV": -4.7, "upper_mark_eV": -1.6}, "Al 3p": {"electrons_per_atom": 2.3, "centre_eV": -3.11, "lower_mark_eV": -6.4, "upper_mark_eV": -0.6}}, "states_at_the_fermi_level_per_eV_per_atom": 0.48, "mean_states_per_eV_per_atom_in_ranges_from_the_fermi_level": {"−1.5 to 0 eV": 0.72, "−0.3 to 0 eV": 0.61, "0 to 0.3 eV": 0.46, "0 to 1.5 eV": 0.46}, "shares_at_the_fermi_level_percent": {"Hf 5d": 23, "Fe 3d": 22, "Al 3p": 18, "Ir 5d": 14, "Zr 4d": 12, "the rest": 11}, "states_at_the_fermi_level_per_eV_per_atom_of_its_element": {"Hf 5d": 0.5, "Zr 4d": 0.53, "Fe 3d": 0.96, "Ir 5d": 0.3, "Al 3p": 0.27}}, "structure": {"cell": {"a": 9.83, "b": 12.463, "c": 6.737, "beta": 133.26}, "sites": [["Hf", "4b", 0, 0.1985, 0], ["Hf", "4b", 0.0013, 0.1982, 0.4968], ["Zr", "2a", 0.4029, 0, 0.8998], ["Zr", "2a", 0.4048, 0, 0.4033], ["Fe", "2a", 0.8013, 0, 0.8143], ["Fe", "2a", 0.8027, 0, 0.2865], ["Ir", "4b", 0.3011, 0.1669, 0.0494], ["Ir", "4b", 0.3019, 0.1694, 0.5489], ["Al", "2a", 0.0519, 0, 0.8006], ["Al", "2a", 0.0635, 0, 0.3108], ["Al", "4b", 0.1718, 0.3684, 0.9203], ["Al", "4b", 0.178, 0.3744, 0.4251]], "relaxed_in": "r²SCAN", "starting_structure": "a calculated one from the Open Quantum Materials Database"}, "ground_state": {"method": "r²SCAN", "program": "our DFT code", "energy_above_hull_meV_per_atom": 77, "magnetic_order": "antiferromagnetic"}, "notes_on_the_results": {"notes": ["Within 1.5 eV of the Fermi level the density of states, per eV and atom and averaged over about 0.1 eV, is highest (0.91) at −0.80 eV. Within 1.5 eV of the Fermi level it is lowest (0.090) at +0.95 eV.", "The remaining notes are on the crystal's structure and ground state.", "The crystal's relaxation began in space group Amm2 with 9 atoms in the primitive cell, and didn't keep that symmetry.", "Against the structure on which the magnetic orders were first compared, the lowest one's relaxation strains the crystal by up to 1.1% and shifts atoms by up to 0.10 Å."]}, "run_times": {"this_property": ["Our DFT code, r²SCAN single point with density of states (36 atoms, 100 k-points, 567-point k-mesh for the density of states, spin-polarised): 26 min on 16 vCPUs (AMD EPYC)."]}}